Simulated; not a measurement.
{"formula": "Ag2HgGeS4", "space_group": "Pc", "property": "vacancy", "of": {"defect": "S vacancy", "site": ["S", "2a", 0.8278, 0.3295, 0.7285], "charge": 0}, "method": {"name": "r²SCAN supercell, relaxed in a fixed cell", "program": "dft", "known_error": "In 25 pure metals the vacancy's energy was 0.3 eV from the measured one on average and up to 1.1 eV off, and five vacancies other than O's in compounds with a gap were 0.2 to 1.1 eV too low; no alloy or metallic compound was checked, and of magnetic compounds only two oxides, whose O vacancies were 0.3 and 0.9 eV too high."}, "notes": ["It is in a supercell of 64 atoms that repeats every 12.5 Å.", "In the compound the chemical potential of S is at most its element's, and wherever it is lower, the vacancy costs less by as much.", "Only the neutral defect was calculated, though in a crystal with a gap a charged one may cost less.", "An element's sites are numbered in the order in which the structure lists them.", "The values leave out spin–orbit coupling.", "The remaining notes are on the crystal's structure and ground state.", "r²SCAN puts Cu's and Ag's filled d levels too high, so such a compound's gap is typically 0.6 to 1.1 eV too narrow, and can close."], "structure": {"cell": {"a": 6.661, "b": 6.928, "c": 10.405, "beta": 129.46}, "sites": [["Ag", "2a", 0, 0.1512, 0], ["Ag", "2a", 0.2283, 0.317, 0.7537], ["Hg", "2a", 0.7211, 0.3116, 0.2383], ["Ge", "2a", 0.491, 0.1822, 0.4975], ["S", "2a", 0.1596, 0.1835, 0.5001], ["S", "2a", 0.3676, 0.3322, 0.267], ["S", "2a", 0.6081, 0.1179, 0.9922], ["S", "2a", 0.8278, 0.3295, 0.7285]], "relaxed_in": "r²SCAN", "starting_structure": "a calculated one from the Materials Project"}, "values": {"formation_energy_with_its_atom_put_in_its_element_eV": 1.51, "the_same_with_no_atom_moved_eV": 2.76, "element_as": "orthorhombic S₈ (space group Fddd)", "change_of_net_moment_muB": 0.0}, "ground_state": {"method": "r²SCAN", "program": "dft", "energy_above_hull_meV_per_atom": 0, "magnetic_order": "none"}, "notes_on_the_results": {"notes": ["Of the sites that DFT relaxed, the cheapest is S4.", "Relaxing moves the nearest atoms: 1 Ge by 0.19 Å inwards; 2 Ag by 0.72 Å outwards on average; 1 Hg by 1.41 Å inwards. The distances that shorten by 0.4 Å or more, to under 3.6 Å, are 1 Ge–Hg from 4.01 to 2.66 Å, 1 Ag–Ag from 3.83 to 3.21 Å, 1 Ag–Ag from 3.83 to 3.31 Å, 1 Ag–Ag from 4.19 to 3.56 Å, 1 Ag–Hg from 4.17 to 3.57 Å, 1 Ag–Ge from 4.00 to 3.48 Å and 1 more, which may include new bonds.", "The crystal's gap in r²SCAN is 0.87 eV, and the vacancy leaves no level deep in it, and no free electrons or holes. Its filled levels lie in the valence band or near it, so any electrons that it frees lie that low, which doesn't rule out a deep donor.", "A learned potential (PET-OMat) gave DFT its first guesses. It also pushed the atoms around this vacancy to look for other minima, and the lowest that it reached in that way led DFT to the form that counts. Such a search can miss a still lower one. Also relaxed: S3 from its first guess, at the same energy (its largest move is Hg's 1.24 Å and its shortest new contact is Ge–Hg at 2.69 Å); S2 from its first guess, 0.01 eV higher (its largest move is Hg's 1.29 Å and its shortest new contact is Ge–Hg at 2.63 Å); S1 from a pushed guess, 0.04 eV higher (its largest move is Hg's 1.36 Å and its shortest new contact is Ge–Hg at 2.72 Å); S1 from the undistorted crystal, 0.15 eV higher; S4 from the undistorted crystal, 0.18 eV higher; S2 from a pushed guess, 0.27 eV higher; S1 from its first guess, 0.30 eV higher; S4 from its first guess, 0.31 eV higher; S3 from a pushed guess, 0.33 eV higher."]}, "run_times": {"this_property": ["The learned potential PET-OMat, relaxations of a supercell with a vacancy (63 atoms, 4 defect positions): 1.8 min on 16 vCPUs (AMD EPYC).", "r²SCAN relaxation in a fixed cell, 13 runs (2×2×2 k-mesh): from 29 s (63 atoms, 5 steps) to 79 s (64 atoms, 6 steps) on 16 vCPUs, summing to 11 min.", "r²SCAN single point, 8 runs (63 atoms): from 78 s (2×2×2 k-mesh) to 5.4 min (2×2×2 k-mesh, spin-polarised) on 4 vCPUs, summing to 24 min.", "r²SCAN single point, 20 runs (63 atoms): from 15 s (2×2×2 k-mesh) to 90 s (3×3×3 k-mesh) on 16 vCPUs, summing to 15 min.", "r²SCAN single point, 4 runs (63 atoms): from 5 s (2×2×2 k-mesh, spin-polarised) to 5 s (3×3×3 k-mesh) on one H100 GPU, summing to 20 s.", "r²SCAN single point, 2 runs (16 atoms): 22 s (32 k-points) and 30 s (108 k-points) on 4 vCPUs.", "Together these used 9.1 vCPU-hours and 20 s of an H100.", "Its runs, timed or not, include those on the perfect crystal, but not any shared ones behind its element's energy."]}}